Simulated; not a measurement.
{"formula": "CsCuUS3", "space_group": "Cmcm", "property": "a calculation that gave no result", "of": {"calculation": "the dielectric response"}, "method": {"name": "the dielectric response, for the crystal as relaxed in r²SCAN+rVV10", "program": "dft"}, "notes": ["Perturbation theory here doesn't take r²SCAN+rVV10 with spin. So this calculation moves atoms for the vibrations and the Born charges, and takes the electronic permittivity from HSE06, or failing that from PBEsol. It also repeats the whole in PBEsol, for comparison.", "The remaining notes are on the crystal's structure and ground state.", "A partly filled 5f shell has several states in r²SCAN, and a calculation can end in one that is up to 0.1 eV per atom above the lowest, with another gap and another ranking of the magnetic orders.", "The ground state's moments on uranium are the spins alone, without the orbital moments that spin–orbit coupling brings. The real moments on uranium, and their order, may be quite different, or they may vanish.", "r²SCAN puts the filled 5f levels of uranium too high and the empty ones too low, so the real gap may be much wider than r²SCAN's.", "r²SCAN+rVV10 can choose the wrong magnetic order, or give one to a crystal that really has none."], "caution": "The crystal's structure or ground state is in some doubt; see the notes after the results.", "structure": {"cell": {"a": 3.979, "b": 15.177, "c": 10.36}, "sites": [["Cs", "4c", 0, 0.2606, 0.25], ["Cu", "4c", 0, 0.5364, 0.25], ["U", "4a", 0, 0, 0], ["S", "4c", 0, 0.9495, 0.25], ["S", "8f", 0, 0.3843, 0.5613]], "relaxed_in": "r²SCAN+rVV10", "starting_structure": "a measured one from the Crystallography Open Database"}, "ground_state": {"method": "r²SCAN+rVV10", "program": "dft", "energy_above_hull_meV_per_atom": 0, "magnetic_order": "ferromagnetic", "kind_of_order_is_decided_in_this_method": false}, "notes_on_the_results": {"notes": ["The electrons changed their state as the atoms were moved, so the forces give no frequencies.", "The remaining notes are on the crystal's structure and ground state.", "The magnetic order is undecided, since the states that were compared may fill their orbitals differently."]}, "run_times": {"this_calculation": ["r²SCAN+rVV10 finite-difference Γ-point phonons with their ground state, with its SCF unconverged (12 atoms, 120 k-points, spin-polarised): 15 min on 16 vCPUs (Intel Xeon).", "r²SCAN+rVV10 finite-difference Γ-point phonons with their ground state, stopped by an error (12 atoms, 120 k-points, spin-polarised): 2.7 h on 16 vCPUs (Intel Xeon).", "Together these used 47 vCPU-hours."]}}